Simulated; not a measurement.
{"formula": "MgZrZn2", "space_group": "P4/mmm", "property": "electric field gradients and quadrupole couplings", "method": {"name": "r²SCAN", "program": "dft", "known_error": "In our tests on 74 crystals, 83 quadrupole couplings of various elements lay typically 10% from the measured ones, and within 25% four times in five, though small ones can be far off."}, "notes": ["The gradients are for atoms at rest. Vzz is the tensor's principal value of largest size. A coupling is the size of eQVzz/h, for the isotope's tabulated quadrupole moment Q (Stone, IAEA, INDC(NDS)-0833, 2021)."], "caution": "Some of these results are doubtful; see the notes after them.", "structure": {"cell": {"a": 4.476, "c": 3.558}, "sites": [["Mg", "1a", 0, 0, 0], ["Zr", "1c", 0.5, 0.5, 0], ["Zn", "2e", 0, 0.5, 0.5]], "relaxed_in": "r²SCAN", "starting_structure": "a calculated one from the Alexandria database"}, "values": {"sites": {"Mg": {"Vzz_1e21_V_per_m2": 1.87, "asymmetry": 0.0, "isotope": "25Mg", "quadrupole_coupling_size_MHz": 9.0, "highest_NQR_line_MHz": 2.7}, "Zr": {"Vzz_1e21_V_per_m2": -9.46, "asymmetry": 0.0, "isotope": "91Zr", "quadrupole_coupling_size_MHz": 40.3, "highest_NQR_line_MHz": 12.1}, "Zn": {"Vzz_1e21_V_per_m2": 4.42, "asymmetry": 0.68, "Vzz_axis": "at right angles to c", "isotope": "67Zn", "quadrupole_coupling_size_MHz": 13.1, "highest_NQR_line_MHz": 3.64}}}, "ground_state": {"method": "r²SCAN", "program": "dft", "energy_above_hull_meV_per_atom": 36, "magnetic_order": "none"}, "notes_on_the_results": {"notes": ["At Mg and Zr, a coarser mesh of k-points may change the gradient by up to a quarter, or by 0.04 × 10²¹ V/m² where it is small.", "The remaining notes are on the crystal's structure and ground state.", "Learned potentials relaxed some other structures of this formula and put them higher, and DFT didn't calculate them, so one may still be lower."]}, "run_times": {"this_property": ["r²SCAN single point with electric field gradients (4 atoms, 14,196 k-points): 16 s on 16 vCPUs (AMD EPYC).", "r²SCAN single point with electric field gradients (4 atoms, 5,184 k-points): 23 s on 4 vCPUs (AMD EPYC).", "Together these used 5.8 vCPU-minutes."]}}